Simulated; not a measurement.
{"formula": "Ba8P5H", "space_group": "I-4", "property": "electric field gradients and quadrupole couplings", "method": {"name": "r²SCAN+rVV10", "program": "dft", "known_error": "In our tests on 74 crystals, 83 quadrupole couplings of various elements lay typically 10% from the measured ones, and within 25% four times in five, though small ones can be far off."}, "notes": ["The gradients are for atoms at rest. Vzz is the tensor's principal value of largest size. A coupling is the size of eQVzz/h, for the isotope's tabulated quadrupole moment Q (Stone, IAEA, INDC(NDS)-0833, 2021). A site's number counts its element's sites in the structure's order.", "Our tests had no ²H.", "The remaining notes are on the crystal's structure and ground state.", "The gap in r²SCAN+rVV10 is typically 20 to 30% too narrow, by our tests."], "caution": "Some of these results are doubtful; see the notes after them.", "values": {"sites": {"Ba1": {"Vzz_1e21_V_per_m2": 10.2, "asymmetry": 0.37, "Vzz_axis": "at 16° to its shortest bond (to P)", "isotope": "137Ba", "quadrupole_coupling_size_MHz": 58.5, "highest_NQR_line_MHz": 29.9}, "Ba2": {"Vzz_1e21_V_per_m2": 12.0, "asymmetry": 0.76, "Vzz_axis": "towards a neighbouring H", "isotope": "137Ba", "quadrupole_coupling_size_MHz": 68.5, "highest_NQR_line_MHz": 37.4}, "P1": {"Vzz_1e21_V_per_m2": 2.41, "asymmetry": 0.0}, "P2": {"Vzz_1e21_V_per_m2": 1.81, "asymmetry": 0.87}, "H": {"Vzz_1e21_V_per_m2": -0.038, "asymmetry": 0.0, "isotope": "2H", "quadrupole_coupling_size_MHz": 0.0026, "highest_NQR_line_MHz": 0.002}}}, "structure": {"cell": {"a": 9.679, "c": 9.707}, "sites": [["Ba", "8g", 0.0679, 0.3132, 0.9336], ["Ba", "8g", 0.0727, 0.1783, 0.3065], ["P", "2a", 0, 0, 0], ["P", "8g", 0.1279, 0.2461, 0.6234], ["H", "2c", 0, 0.5, 0.25]], "relaxed_in": "r²SCAN+rVV10", "starting_structure": "a calculated one, made by putting other elements into a structure from the Materials Project or the Crystallography Open Database and relaxing it with the learned potential PET-OMat"}, "ground_state": {"method": "r²SCAN+rVV10", "program": "dft", "energy_above_hull_meV_per_atom": 7, "magnetic_order": "none"}, "notes_on_the_results": {"notes": ["Where the asymmetry is near 1, Vzz's sign and axis say little."]}, "run_times": {"this_property": ["r²SCAN+rVV10 single point with electric field gradients (14 atoms, 96 k-points): 65 s on 4 vCPUs (Intel Xeon)."]}}